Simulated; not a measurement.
{"formula": "SrPd4Si2", "space_group": "P4_2/mnm", "property": "relaxed structure and formation energy", "method": {"name": "r²SCAN", "program": "dft", "known_error": "On alloys and other crystals with few anions or none in our tests, it missed measured formation enthalpies by 0.05 eV per atom and volumes by 1.5% on average. Its competing phases and elements may have used any of our builds. Put on one zero, their energies agreed within 0.13 meV per atom in nine of ten, but about one magnetic run in fifty ended in another state."}, "notes": ["A learned potential took the relaxation's first steps, and DFT finished it. No distortion of lower symmetry was looked for, except any that an order of spins or orbitals brings, so the crystal may be unstable against one.", "The hull is built from a list of measured and predicted phases of these elements, in the same method. Most of those were relaxed by a learned potential and then loosely by DFT, which in a few left the potential's cell as it was.", "In our tests the cohesive energies of 22 transition metals missed by 0.4 eV per atom on average, and a compound carries its elements' errors in proportion.", "The states at the Fermi level are averaged over about 0.1 eV.", "The formation energy is relative to fcc Sr (ferromagnetic in r²SCAN, unlike the real metal; the moments lower that metal by about 8 meV per Sr atom), fcc Pd (ferromagnetic in r²SCAN, unlike the real metal; the moments lower that metal by about 10 meV per Pd atom) and diamond Si.", "Our list of phases has no other structure of this formula, so none was compared."], "values": {"formation_energy_eV_per_atom": -0.712, "energy_above_hull_meV_per_atom": 45, "cohesive_energy_eV_per_atom": 4.64, "band_gap_eV": 0.0, "states_at_fermi_level_per_eV_per_atom": 0.52, "unenhanced_sommerfeld_coefficient_mJ_per_K2_per_mol_of_atoms": 1.22, "density_g_per_cm3": 7.96, "volume_Å3_per_atom": 16.97, "magnetic_order": "none", "dimensions_of_bonding": 3, "is_polar": false, "nearest_neighbours_Å": {"Pd–Si": 2.47, "Sr–Si": 3.05}, "neighbours": {"Sr": "6 Si (2 at 3.05 and 4 at 3.18 Å), 12 Pd (8 at 3.27 and 4 at 3.61 Å) and 2 Sr at 3.77 Å", "Pd": "3 Si (2 at 2.47 and 1 at 2.56 Å), 6 Pd (1 at 2.79, 4 at 2.84 and 1 at 3.02 Å) and 2 Sr at 3.27 Å", "Si": "6 Pd (4 at 2.47 and 2 at 2.56 Å) and 3 Sr (1 at 3.05 and 2 at 3.18 Å)"}, "shortest_distances_of_other_pairs_Å": {"Si–Si": 3.77}, "lowest_mixture_of_other_formulas": [{"formula": "SrPd5Si2", "space_group": "Immm", "share_of_atoms": 0.571, "formation_energy_eV_per_atom": -0.738, "structure_is_from": "Alexandria"}, {"formula": "SrPd3Si2", "space_group": "Imm2", "share_of_atoms": 0.429, "formation_energy_eV_per_atom": -0.782, "structure_is_by_analogy": true}], "energy_above_that_mixture_meV_per_atom": 45}, "structure": {"cell": {"a": 7.942, "c": 3.766}, "sites": [["Sr", "2a", 0, 0, 0], ["Pd", "8i", 0.1727, 0.5789, 0], ["Si", "4f", 0.2718, 0.2718, 0]], "relaxed_in": "r²SCAN", "before_relaxation": {"source": "a calculated one from the Alexandria database", "space_group": "P4_2/mnm", "cell": {"a": 8, "c": 3.792}, "sites": [["Sr", "2a", 0, 0, 0], ["Pd", "8i", 0.1732, 0.5783, 0], ["Si", "4f", 0.2717, 0.2717, 0]]}}, "notes_on_the_results": {"notes": ["The relaxed crystal is itself among the listed phases, one from Alexandria.", "No lower state came from starting with parallel spins."]}, "run_times": {"relaxation_and_ground_state": ["The learned potential PET-MAD, first guess at the structure, which DFT may not use (14 atoms): 13 s on 4 vCPUs (AMD EPYC).", "r²SCAN single point, 5 runs (14 atoms): from 7 s (160 k-points, light settings) to 25 s (160 k-points, spin-polarised, light settings) on 4 vCPUs (Intel Xeon 6975P-C), summing to 90 s.", "r²SCAN relaxation, 2 runs (14 atoms): 15 s (160 k-points, 5 steps) and 23 s (400 k-points, 4 steps) on 4 vCPUs (Intel Xeon 6975P-C).", "r²SCAN single point with band energies (14 atoms, 192 k-points, bands at 118 k-points): 30 s on 4 vCPUs (AMD EPYC 9R45).", "Together these used 11 vCPU-minutes."]}}